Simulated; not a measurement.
{"formula": "AgScTe2O8", "space_group": "Cmmm", "property": "band gap", "method": {"name": "HSE06, without phonons or spin–orbit coupling, but for the values that name the coupling", "program": "dft", "known_error": "In our tests on 80 compounds of Cu or Ag, HSE06 missed the measured gap by 0.35 eV on average, and was usually too narrow."}, "notes": ["The change that spin–orbit coupling makes to the gap is from HSE06 made self-consistent with it.", "The remaining notes are on the crystal's structure and ground state.", "The ground state's two gaps alone don't show whether spin–orbit coupling has inverted the bands.", "r²SCAN puts Cu's and Ag's filled d levels too high, so such a compound's gap is typically 0.8 to 1.5 eV too narrow, and can close."], "values": {"band_gap_eV": 0.88, "gap_type": "direct", "valence_top_at": "Γ", "conduction_bottom_at": "Γ", "least_direct_gap_eV": 0.88, "band_gap_with_spin_orbit_eV": 0.88, "least_direct_gap_with_spin_orbit_eV": 0.88}, "structure": {"cell": {"a": 6.76, "b": 7.192, "c": 6.22}, "sites": [["Ag", "2a", 0, 0, 0], ["Sc", "2d", 0, 0, 0.5], ["Te", "4l", 0, 0.5, 0.2509], ["O", "4i", 0, 0.3272, 0], ["O", "4j", 0, 0.3132, 0.5], ["O", "8o", 0.2244, 0, 0.2712]], "relaxed_in": "r²SCAN", "starting_structure": "a calculated one from the Alexandria database"}, "ground_state": {"method": "r²SCAN", "program": "dft", "energy_above_hull_meV_per_atom": 97, "band_gap_eV": 0.0, "band_gap_with_spin_orbit_eV": 0.08, "magnetic_order": "none"}, "notes_on_the_results": {"notes": ["The structure was relaxed as a metal's, since r²SCAN leaves it no gap."]}, "run_times": {"this_property": ["HSE06 single point with band energies, 2 runs (12 atoms, 108 k-points): 17 s (bands at 4 k-points) and 20 s (bands at 6 k-points) on 16 vCPUs (AMD EPYC).", "HSE06 single point (12 atoms, 108 k-points): 19 s on 16 vCPUs (AMD EPYC).", "HSE06+SOC single point with band energies, 2 runs (12 atoms, 108 k-points): 2.2 min (bands at 1 k-point) and 3.5 min (bands at 4 k-points) on 16 vCPUs (AMD EPYC).", "Together these used 1.8 vCPU-hours."]}}